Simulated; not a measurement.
{"formula": "LiFe2Br8", "space_group": "P-1", "property": "electric field gradients and quadrupole couplings", "method": {"name": "r²SCAN+U+rVV10 (U = 2.5 eV on Fe)", "program": "dft", "known_error": "In our tests on 74 crystals, none a known magnet or with a U, 83 quadrupole couplings lay typically 10% from the measured ones, but small ones can be far off, and in four salts with nearly degenerate d orbitals Fe's Mössbauer splittings were mostly 1.6 to 3 times too large."}, "notes": ["The gradients are for atoms at rest. Vzz is the tensor's principal value of largest size. A coupling is the size of eQVzz/h, for the isotope's tabulated quadrupole moment Q (Stone, IAEA, INDC(NDS)-0833, 2021). A site's number counts its element's sites in the structure's order.", "The gradients are those of the magnetic state, whose order, uneven filling of the orbitals or slight distortion can give a site a gradient or an asymmetry that the structure's symmetry forbids. Where it makes a site's atoms differ, the largest is given. An NQR line leaves out the hyperfine field of that order, which would split it.", "The remaining notes are on the crystal's structure and ground state.", "In our tests on five chlorides and bromides, the gap in r²SCAN with a U was up to 1.5 eV too narrow.", "r²SCAN+U+rVV10 can choose the wrong magnetic order, or give one to a crystal that really has none."], "caution": "Some of these results are doubtful; see the notes after them.", "structure": {"cell": {"a": 6.322, "b": 6.703, "c": 7.939, "alpha": 91.05, "beta": 96.1, "gamma": 96.2}, "sites": [["Li", "1a", 0, 0, 0], ["Fe", "2i", 0.3437, 0.8186, 0.7503], ["Br", "2i", 0.1956, 0.6308, 0.499], ["Br", "2i", 0.2325, 0.6711, 0.9937], ["Br", "2i", 0.2337, 0.141, 0.7547], ["Br", "2i", 0.29, 0.1687, 0.2688]], "relaxed_in": "r²SCAN+U+rVV10 (U = 2.5 eV on Fe)", "starting_structure": "a calculated one from the Alexandria database"}, "values": {"sites": {"Li": {"Vzz_1e21_V_per_m2": 0.041, "asymmetry": 0.92, "isotope": "7Li", "quadrupole_coupling_size_MHz": 0.04, "highest_NQR_line_MHz": 0.022}, "Fe": {"Vzz_1e21_V_per_m2": 2.99, "asymmetry": 0.58}, "Br1": {"Vzz_1e21_V_per_m2": 46.5, "asymmetry": 0.59, "Vzz_axis": "at 50° to its shortest bond (to Fe)", "isotope": "79Br", "quadrupole_coupling_size_MHz": 347, "highest_NQR_line_MHz": 183}, "Br2": {"Vzz_1e21_V_per_m2": 20.3, "asymmetry": 0.22, "Vzz_axis": "towards a neighbouring Fe", "isotope": "79Br", "quadrupole_coupling_size_MHz": 151, "highest_NQR_line_MHz": 76.3}, "Br3": {"Vzz_1e21_V_per_m2": 21.0, "asymmetry": 0.29, "Vzz_axis": "towards a neighbouring Fe", "isotope": "79Br", "quadrupole_coupling_size_MHz": 157, "highest_NQR_line_MHz": 79.4}, "Br4": {"Vzz_1e21_V_per_m2": 25.3, "asymmetry": 0.16, "Vzz_axis": "towards a neighbouring Fe", "isotope": "79Br", "quadrupole_coupling_size_MHz": 189, "highest_NQR_line_MHz": 94.9}}}, "ground_state": {"method": "r²SCAN+U+rVV10", "program": "dft", "energy_above_hull_meV_per_atom": 94, "magnetic_order": "antiferromagnetic"}, "notes_on_the_results": {"notes": ["By Löwdin's projections, Br1's p orbital along the axis of Vzz holds 1.48 electrons, and the two across it 1.87 each on average; Br3's p orbital along the axis of Vzz holds 1.71 electrons, and the two across it 1.89 each on average; Br4's p orbital along the axis of Vzz holds 1.69 electrons, and the two across it 1.90 each on average. These counts move charge from anions to cations, so they compare only between sites with like neighbours, and to about 0.03 electron. In our tests such counts followed large changes of a gradient, but not always those of about 10%.", "Where the asymmetry is near 1, Vzz's sign and axis say little.", "The remaining notes are on the crystal's structure and ground state.", "The crystal's relaxation began in space group C2/m with 11 atoms in the primitive cell, and didn't keep that symmetry.", "The pattern of the opposed spins is in doubt, since the order that was lowest in rougher runs seems to lack a change of structure by which the ground state gained."]}, "run_times": {"this_property": ["r²SCAN+U+rVV10 single point with electric field gradients (22 atoms, 64 k-points, spin-polarised): 79 s on 16 vCPUs (Intel Xeon).", "r²SCAN+U+rVV10 single point (22 atoms, 64 k-points, spin-polarised): 99 s on 16 vCPUs (Intel Xeon).", "Together these used 47 vCPU-minutes."]}}